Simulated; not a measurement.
{"formula": "TlBiSeS", "space_group": "R3m", "property": "orbital make-up of the electronic states", "method": {"name": "r²SCAN+rVV10, with Löwdin's projections of the states", "program": "our DFT code", "known_error": "In our tests on 61 crystals, our DFT code and VASP agreed within 0.05 eV on a centre and 1 point on a share nine times in ten, but another choice of orbitals often changes a share by 10 to 60% of itself, and typically moves a centre by 0.1 eV, or by 0.3 for an early metal's d and 0.7 for a metal's p."}, "notes": ["Our DFT code projects the states on free atoms' orbitals, made orthogonal by Löwdin's method, and our own script averages over energy, so counts and shares are approximate.", "A shell's centre is the mean energy of the middle 80% of its filled states, over all its element's atoms, and its marks are the means around their 10% and 90% points. Its count includes its share of the bonds, so a formally empty shell has one too.", "Energies are from the valence-band top, and states are counted down to −17 eV. A shell may have gaps between its marks, so its centre is a mean and needn't be a level. Weight in a distant band can pull a mark far out, and the centre too.", "The shares of the highest filled and the lowest empty state are means over any states that are degenerate with them. Those within 0.3 eV can differ, since a flatter band nearby can outweigh that state.", "The rest of the states lies in shells that aren't named, such as most elements' outer s, or in no orbital, as between the atoms.", "These states are calculated without spin–orbit coupling, which would split Bi 6p, Se 4p and Tl 6p, and could mix or swap the make-up of the band edges.", "The remaining notes are on the crystal's structure and ground state.", "Without spin–orbit coupling, the gap in r²SCAN+rVV10 of a compound of Pb, Bi or Po can be far wider than the real one, as it is in PbTe and Bi₂Te₃.", "With spin–orbit coupling a gap in r²SCAN+rVV10 is usually too narrow, so it needn't be nearer the real one than the gap without."], "structure": {"cell": {"a": 4.171, "c": 22.383}, "sites": [["Tl", "3a", 0, 0, 0], ["Bi", "3a", 0, 0, 0.4926], ["Se", "3a", 0, 0, 0.2341], ["S", "3a", 0, 0, 0.7569]], "relaxed_in": "r²SCAN+rVV10", "starting_structure": "a calculated one from the Open Quantum Materials Database"}, "values": {"filled_shells": {"Tl 6s": {"electrons_per_atom": 1.9, "centre_eV": -4.82, "lower_mark_eV": -6.1, "upper_mark_eV": -1.1}, "Tl 6p": {"electrons_per_atom": 1.0, "centre_eV": null, "lower_mark_eV": null, "upper_mark_eV": -1.4}, "Bi 6s": {"electrons_per_atom": 2.0, "centre_eV": -10.48, "lower_mark_eV": -13.9, "upper_mark_eV": -3.6}, "Bi 6p": {"electrons_per_atom": 2.2, "centre_eV": null, "lower_mark_eV": null, "upper_mark_eV": -2.2}, "Se 4p": {"electrons_per_atom": 4.5, "centre_eV": -2.55, "lower_mark_eV": -5.5, "upper_mark_eV": -1.0}, "S 3p": {"electrons_per_atom": 4.7, "centre_eV": -2.76, "lower_mark_eV": -5.6, "upper_mark_eV": -1.0}}, "shares_within_0.3_eV_of_the_valence_band_top_percent": {"Se 4p": 31, "S 3p": 31, "Tl 6s": 17, "Bi 6s": 9, "Bi 6p": 7, "Tl 6p": 1, "the rest": 4}, "shares_within_0.3_eV_of_the_conduction_band_bottom_percent": {"Bi 6p": 38, "Tl 6p": 32, "Se 4p": 5, "S 3p": 3, "Tl 6s": 1, "the rest": 20}, "shares_of_the_highest_filled_state_percent": {"Se 4p": 33, "S 3p": 33, "Tl 6s": 20, "Bi 6s": 10, "Bi 6p": 2, "the rest": 3}, "shares_of_the_lowest_empty_state_percent": {"Bi 6p": 58, "Tl 6p": 15, "Se 4p": 3, "the rest": 24}}, "ground_state": {"method": "r²SCAN+rVV10", "program": "our DFT code", "energy_above_hull_meV_per_atom": 3, "magnetic_order": "none"}, "notes_on_the_results": {"notes": ["Part of Tl 6p lies far down, among the s bands, which pull its lower mark down to −13.3 eV, and can pull its centre too, which comes out at −5.00 eV, so neither is given as a value.", "Part of Bi 6p lies far down, among the s bands, which pull its lower mark down to −11.5 eV, and can pull its centre too, which comes out at −4.37 eV, so neither is given as a value."]}, "run_times": {"this_property": ["Our DFT code, r²SCAN+rVV10 single point with density of states (4 atoms, 8×8×8 k-mesh, 16×16×16 k-mesh for the density of states): 26 s on 16 vCPUs (Intel Xeon)."]}}